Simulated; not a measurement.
{"material": "amorphous SiO₂/largely crystalline HfO₂ with an oxide layer of 75% Zr and 25% Sn", "family": "dipole layers between amorphous silica and largely crystalline hafnia", "design": {"dopant": "Zr", "codopant": "Sn", "share": 25}, "added_cations_1e14_per_cm2": {"Sn": 1.81, "Zr": 5.44}, "method": "Learned potentials made this structure. NEP89 quenched the two films, and PET-MAD relaxed them, and then, with every mass set to 25 u, melted the middle of the stack at 5000 K, held it at 3200 K for 4.5 ps, cooled it to 1400 K in 9 ps and then to 100 K, and relaxed it. r²SCAN at 500 eV (PAW, Γ point, dipole correction) then relaxed it for up to 12 steps, towards 0.12 eV/Å. Atoms tagged 0 stayed where the potentials put them, and those tagged 2 moved as one body. The undoped stacks' and crystalline oxides' values were calculated beforehand in the DFT code, with the same PAW files. A threshold shift is the vacuum step of a blank, which is the same stack with a layer of HfO₂, less this stack's.", "check_against_measurements": "This method missed its check: for six elements, differences between mean shifts were 0.32 V off, where 0.25 was allowed and predicting no change gives 0.44. That supports a large change's direction, and not its size. The other quantities are unchecked. No measured shift was compared for Sn. No measured shift was compared for Zr.", "limits": "There is no silicon channel, gate metal or fixed charge, and the layer was put at the interface by hand. The potentials have no explicit long-range electrostatics. PET-MAD's energies favour large dipoles more than r²SCAN's do, so it probably exaggerates differences between layers. The slab's free faces can set its gap. The melt's height is fixed by an assumed volume for each oxide, which the added thickness mostly repeats.", "note": "This is one small glass. Its step scatters from glass to glass by 0.6 to 1.2 V, depending on the layer, so only the mean of many is a prediction. A state's shares are as the DFT code divides it among the atoms, and another division would give other shares.", "zero_of_the_shifts": "The blank only adds HfO₂ to HfO₂, which should shift nothing, yet its vacuum step lies 0.26 ± 0.05 V from that of the stack with no layer, for an unknown cause. So the zero of these shifts is unsure by about that much, and those from the blank were mostly more negative than the measured ones. This layer's mean shift is negative from the blank and positive from the stack with no layer, so the calculation doesn't show which way it moves a threshold.", "threshold_shift_of_all_cells_V": {"mean": -0.15, "standard_error": 0.069, "cells": 124, "mean_from_the_stack_with_no_layer": 0.107}, "r2SCAN": {"vacuum_step_hafnia_less_silica_eV": 0.051, "slab_gap_eV": 2.754, "highest_filled_state_shares": {"O": 0.95, "Si": 0.0, "Hf": 0.05, "Zr": 0.0, "Sn": 0.0}, "lowest_empty_state_shares": {"O": 0.5, "Si": 0.03, "Hf": 0.04, "Zr": 0.24, "Sn": 0.19}, "threshold_shift_V": -1.346, "largest_force_left_eV_per_angstrom": 0.118, "dopants": {"Sn": {"effective_coordination_number": 5.36, "oxygen_bond_angstrom": 2.06, "share_of_its_oxygens_on_Si": 0.36, "share_of_its_oxygens_on_Hf": 0.55}, "Zr": {"effective_coordination_number": 5.42, "oxygen_bond_angstrom": 2.093, "share_of_its_oxygens_on_Si": 0.48, "share_of_its_oxygens_on_Hf": 0.55}}, "Si_O_Si_bridges": 39, "oxygens_on_one_Si": 18, "O_O_bonds": 0}, "structure_from_the_learned_potentials": {"cell_angstrom": [10.5, 10.5, 29.0], "elements": "O O Si O O O O Si O O O Si O O O Si O Si Si O O O O O O O Si O Si Si O O O Si O O Si O Si O Si O O O O Si O O Si O Si O O O O Si O O Si O O Si Si O O Si Si O Si Si O O O O Hf O O O O O O O O O Hf Hf O Hf Hf O O Hf O Hf O O O Hf O Hf Hf O O O O O O Hf Hf O O O Hf Hf O O Hf O Hf O O Hf O O O Hf O O O O Hf Hf O Hf O O O Hf O O O O Hf Hf O Zr O Zr O O Sn O O O O Zr O O O O Sn Zr O O O Zr Zr O", "tags": "100010011000011001001011001001101010111110011001111100111000010011110011221211122212221211122112112121212221221112121211222212211112221121112121111111111111111111111111", "positions_angstrom": [[6.434, 9.066, 9.885], [10.329, 9.98, 5.363], [3.38, 1.358, 6.066], [6.757, 5.049, 8.26], [0.404, 9.463, 10.067], [6.169, 8.656, 5.563], [4.841, 9.188, 7.745], [3.869, 0.509, 11.216], [2.745, 7.203, 13.47], [3.032, 5.545, 5.138], [8.821, 7.913, 5.439], [7.364, 7.682, 6.106], [7.902, 3.769, 6.291], [8.303, 7.202, 10.058], [8.585, 9.006, 11.861], [0.332, 0.782, 6.182], [10.494, 8.426, 7.471], [4.358, 2.035, 8.974], [10.331, 9.633, 8.561], [9.469, 2.91, 8.287], [8.969, 4.707, 10.245], [4.723, 3.605, 8.887], [6.428, 5.403, 10.685], [5.597, 0.938, 8.948], [10.488, 4.592, 6.583], [1.016, 7.548, 5.172], [10.089, 3.75, 9.586], [3.54, 8.05, 5.8], [9.413, 3.357, 6.727], [1.492, 6.529, 14.332], [8.97, 3.044, 12.683], [0.295, 0.471, 7.785], [0.254, 2.856, 10.772], [10.304, 8.426, 5.841], [0.73, 7.947, 14.846], [1.853, 0.997, 5.746], [10.056, 9.662, 11.459], [1.06, 10.323, 18.057], [1.136, 1.631, 14.963], [8.351, 6.076, 12.461], [10.291, 2.213, 12.184], [9.912, 2.078, 5.859], [6.963, 6.157, 5.803], [6.766, 2.946, 10.423], [0.817, 4.67, 9.05], [3.625, 4.202, 5.904], [1.872, 6.428, 7.304], [9.818, 0.721, 11.791], [7.76, 8.406, 9.151], [3.921, 9.79, 10.117], [6.149, 4.204, 9.559], [5.432, 0.641, 11.761], [3.558, 1.579, 7.673], [3.666, 2.724, 5.215], [2.19, 5.682, 15.475], [5.191, 9.873, 9.133], [2.383, 2.44, 15.542], [4.324, 0.111, 5.599], [2.386, 6.914, 5.82], [5.187, 4.408, 6.272], [7.48, 7.823, 7.706], [5.461, 3.897, 14.267], [4.714, 9.126, 6.144], [2.556, 3.998, 7.128], [3.529, 1.84, 10.354], [8.0, 5.837, 10.878], [3.738, 2.457, 16.468], [0.803, 2.184, 13.45], [6.7, 4.818, 6.649], [1.29, 4.928, 7.539], [5.094, 5.436, 14.186], [8.736, 9.678, 8.953], [6.357, 5.784, 23.798], [1.107, 8.538, 22.037], [9.211, 2.877, 17.174], [1.099, 5.81, 21.846], [2.362, 6.892, 19.513], [10.448, 7.992, 17.377], [6.414, 4.591, 20.157], [4.611, 8.54, 22.025], [4.61, 0.565, 21.84], [6.358, 0.534, 23.793], [9.114, 9.575, 14.828], [2.855, 5.786, 23.792], [9.86, 9.658, 22.335], [8.105, 1.821, 23.43], [2.99, 9.305, 20.224], [8.106, 7.07, 23.427], [0.98, 8.418, 19.166], [8.008, 7.163, 18.031], [10.148, 6.921, 19.668], [4.607, 1.823, 23.424], [4.606, 3.289, 22.035], [10.487, 9.724, 16.451], [10.326, 2.36, 18.743], [9.857, 8.223, 23.862], [4.869, 8.951, 18.547], [7.039, 8.922, 18.517], [6.355, 8.225, 23.849], [4.395, 7.495, 19.967], [4.607, 7.075, 23.419], [7.078, 0.606, 13.662], [6.355, 2.975, 23.859], [2.769, 1.489, 19.74], [1.103, 3.286, 22.034], [9.854, 5.781, 23.798], [8.113, 8.535, 22.037], [9.55, 6.168, 17.019], [9.852, 4.405, 22.327], [9.854, 2.973, 23.855], [5.391, 2.123, 19.225], [9.675, 4.536, 20.304], [7.979, 5.837, 19.724], [2.854, 4.406, 22.327], [10.299, 9.756, 20.177], [2.86, 8.225, 23.848], [2.947, 6.301, 17.25], [9.86, 0.533, 23.806], [4.95, 7.385, 14.156], [4.468, 7.297, 16.132], [2.854, 2.974, 23.854], [2.86, 9.658, 22.323], [8.113, 0.559, 21.849], [4.608, 5.81, 21.842], [8.746, 6.494, 15.142], [1.105, 1.822, 23.426], [2.862, 0.534, 23.791], [10.354, 1.519, 15.958], [6.207, 9.574, 16.614], [6.398, 10.015, 20.133], [4.5, 0.469, 19.691], [6.357, 4.406, 22.329], [8.104, 3.282, 22.035], [1.104, 7.072, 23.426], [3.97, 0.91, 17.013], [3.999, 9.34, 14.632], [8.104, 5.809, 21.845], [0.869, 1.003, 19.695], [1.463, 0.005, 14.953], [2.776, 4.336, 20.246], [1.102, 0.563, 21.845], [0.95, 5.479, 17.722], [6.364, 9.658, 22.324], [4.097, 9.354, 16.647], [8.632, 9.998, 17.372], [9.235, 7.885, 13.719], [4.94, 8.349, 12.345], [2.282, 9.238, 13.546], [0.249, 5.867, 13.488], [3.612, 3.648, 17.566], [7.564, 0.172, 15.65], [9.752, 4.226, 15.747], [2.751, 0.191, 12.296], [6.925, 8.196, 13.939], [4.482, 5.944, 18.609], [6.533, 9.419, 12.364], [4.95, 2.998, 15.501], [5.067, 3.088, 12.899], [6.451, 7.372, 19.946], [0.414, 8.855, 12.553], [8.976, 4.733, 13.976], [6.763, 2.319, 12.37], [7.655, 1.954, 16.464], [8.552, 4.684, 18.01], [7.108, 3.761, 14.074], [4.568, 3.906, 19.385], [0.936, 5.26, 19.736], [2.5, 8.278, 17.358]]}, "structure_after_r2SCAN": {"cell_angstrom": [10.5, 10.5, 29.0], "elements": "O O Si O O O O Si O O O Si O O O Si O Si Si O O O O O O O Si O Si Si O O O Si O O Si O Si O Si O O O O Si O O Si O Si O O O O Si O O Si O O Si Si O O Si Si O Si Si O O O O Hf O O O O O O O O O Hf Hf O Hf Hf O O Hf O Hf O O O Hf O Hf Hf O O O O O O Hf Hf O O O Hf Hf O O Hf O Hf O O Hf O O O Hf O O O O Hf Hf O Hf O O O Hf O O O O Hf Hf O Zr O Zr O O Sn O O O O Zr O O O O Sn Zr O O O Zr Zr O", "tags": "100010011000011001001011001001101010111110011001111100111000010011110011221211122212221211122112112121212221221112121211222212211112221121112121111111111111111111111111", "positions_angstrom": [[6.409, 9.071, 9.871], [10.329, 9.98, 5.363], [3.38, 1.358, 6.066], [6.757, 5.049, 8.26], [0.375, 9.467, 10.07], [6.169, 8.656, 5.563], [4.841, 9.188, 7.745], [3.803, 0.508, 11.2], [2.654, 7.191, 13.404], [3.032, 5.545, 5.138], [8.821, 7.913, 5.439], [7.364, 7.682, 6.106], [7.902, 3.769, 6.291], [8.286, 7.209, 10.038], [8.508, 9.026, 11.817], [0.332, 0.782, 6.182], [10.494, 8.426, 7.471], [4.347, 2.041, 8.98], [10.331, 9.633, 8.561], [9.469, 2.91, 8.287], [8.947, 4.728, 10.212], [4.723, 3.605, 8.887], [6.396, 5.418, 10.659], [5.587, 0.945, 8.951], [10.488, 4.592, 6.583], [1.016, 7.548, 5.172], [10.074, 3.765, 9.58], [3.54, 8.05, 5.8], [9.413, 3.357, 6.727], [1.415, 6.493, 14.269], [8.902, 3.048, 12.661], [0.295, 0.471, 7.785], [0.214, 2.868, 10.765], [10.304, 8.426, 5.841], [0.653, 7.908, 14.788], [1.853, 0.997, 5.746], [9.983, 9.675, 11.442], [0.984, 10.308, 18.002], [1.052, 1.617, 14.924], [8.288, 6.079, 12.433], [10.224, 2.219, 12.162], [9.912, 2.078, 5.859], [6.963, 6.157, 5.803], [6.758, 2.948, 10.414], [0.811, 4.675, 9.046], [3.625, 4.202, 5.904], [1.872, 6.428, 7.304], [9.74, 0.736, 11.747], [7.745, 8.422, 9.148], [3.877, 9.802, 10.079], [6.142, 4.202, 9.559], [5.36, 0.635, 11.743], [3.558, 1.579, 7.673], [3.666, 2.724, 5.215], [2.129, 5.657, 15.406], [5.169, 9.884, 9.131], [2.301, 2.423, 15.493], [4.324, 0.111, 5.599], [2.386, 6.914, 5.82], [5.187, 4.408, 6.272], [7.48, 7.823, 7.706], [5.371, 3.891, 14.213], [4.714, 9.126, 6.144], [2.556, 3.998, 7.128], [3.484, 1.844, 10.332], [7.969, 5.847, 10.853], [3.654, 2.447, 16.415], [0.738, 2.176, 13.414], [6.7, 4.818, 6.649], [1.29, 4.928, 7.539], [4.982, 5.421, 14.109], [8.724, 9.688, 8.926], [6.26, 5.773, 23.717], [1.01, 8.527, 21.956], [9.131, 2.884, 17.12], [1.002, 5.799, 21.765], [2.275, 6.873, 19.428], [10.356, 7.994, 17.318], [6.326, 4.583, 20.072], [4.514, 8.529, 21.944], [4.512, 0.554, 21.759], [6.26, 0.523, 23.712], [9.024, 9.561, 14.783], [2.758, 5.774, 23.71], [9.763, 9.647, 22.254], [8.008, 1.81, 23.349], [2.894, 9.284, 20.143], [8.009, 7.059, 23.346], [0.888, 8.399, 19.119], [7.916, 7.162, 17.964], [10.046, 6.888, 19.568], [4.51, 1.812, 23.343], [4.509, 3.278, 21.954], [10.415, 9.718, 16.414], [10.279, 2.369, 18.658], [9.76, 8.212, 23.781], [4.764, 8.911, 18.47], [6.932, 8.904, 18.45], [6.258, 8.214, 23.768], [4.307, 7.469, 19.913], [4.51, 7.064, 23.338], [6.998, 0.594, 13.646], [6.258, 2.964, 23.778], [2.676, 1.469, 19.68], [1.006, 3.275, 21.953], [9.757, 5.77, 23.717], [8.016, 8.524, 21.956], [9.47, 6.179, 16.981], [9.755, 4.394, 22.246], [9.756, 2.962, 23.774], [5.285, 2.113, 19.154], [9.588, 4.513, 20.223], [7.9, 5.823, 19.655], [2.756, 4.395, 22.246], [10.204, 9.741, 20.1], [2.763, 8.213, 23.767], [2.866, 6.273, 17.192], [9.763, 0.521, 23.725], [4.863, 7.37, 14.11], [4.397, 7.286, 16.07], [2.757, 2.963, 23.773], [2.763, 9.646, 22.242], [8.015, 0.548, 21.768], [4.511, 5.799, 21.761], [8.665, 6.489, 15.098], [1.008, 1.81, 23.345], [2.764, 0.522, 23.71], [10.262, 1.517, 15.903], [6.109, 9.57, 16.542], [6.293, 10.003, 20.042], [4.404, 0.458, 19.61], [6.26, 4.395, 22.248], [8.006, 3.27, 21.954], [1.007, 7.061, 23.345], [3.882, 0.9, 16.955], [3.912, 9.318, 14.577], [8.007, 5.798, 21.764], [0.783, 0.999, 19.63], [1.369, -0.01, 14.9], [2.684, 4.317, 20.162], [1.005, 0.552, 21.764], [0.864, 5.47, 17.65], [6.266, 9.647, 22.243], [3.993, 9.336, 16.596], [8.541, 9.993, 17.314], [9.158, 7.884, 13.687], [4.843, 8.37, 12.298], [2.202, 9.22, 13.505], [0.173, 5.826, 13.431], [3.519, 3.648, 17.496], [7.484, 0.178, 15.628], [9.684, 4.217, 15.686], [2.659, 0.181, 12.248], [6.837, 8.159, 13.886], [4.399, 5.926, 18.543], [6.449, 9.408, 12.348], [4.864, 2.977, 15.435], [5.008, 3.073, 12.843], [6.354, 7.363, 19.882], [0.324, 8.857, 12.534], [8.905, 4.736, 13.94], [6.717, 2.308, 12.368], [7.565, 1.972, 16.401], [8.465, 4.681, 17.937], [7.024, 3.783, 14.016], [4.488, 3.903, 19.32], [0.854, 5.225, 19.665], [2.395, 8.25, 17.254]]}, "run_times": ["melt and quench of 2 cells with the learned potential PET-MAD, 64 runs (168 atoms): 4,384 to 7,392 s each on 4 vCPUs (AMD EPYC).", "r²SCAN relaxation, 128 runs (168 atoms): 112 to 1,447 s each on 16 vCPUs (AMD EPYC, Intel Xeon).", "HSE06 single point, 4 runs (168 atoms): 461 to 690 s each on 16 vCPUs (AMD EPYC, Intel Xeon)."]}